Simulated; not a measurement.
{"formula": "C28H18Cl6", "space_group": "P-1", "property": "band gap", "method": {"name": "HSE06, without phonons or spin–orbit coupling, but for the values that name the coupling", "program": "dft", "known_error": "In our tests on crystals of molecules or rare-gas atoms, HSE06's gap was 2 to 4.6 eV narrower than our G₀W₀'s and 3.8 narrower than one measured band gap, though 0.3 above one edge of absorption."}, "notes": ["Coordinates of k are in the reciprocal axes of the conventional cell."], "values": {"band_gap_eV": 4.55, "gap_type": "indirect, but nearly direct", "valence_top_at": "zone-boundary point k = (0.5, 0.5, 0.5)", "conduction_bottom_at": "zone-boundary point k = (0.5, 0, −0.5)", "least_direct_gap_eV": 4.57, "least_direct_gap_at": "zone-boundary point k = (0.5, 0, 0)", "band_gap_with_spin_orbit_eV": 4.55}, "structure": {"cell": {"a": 7.666, "b": 9.055, "c": 10.222, "alpha": 66.94, "beta": 88.4, "gamma": 66.82}, "sites": [["C", "2i", -0.0006, 0.3555, 0.4244], ["C", "2i", 0.0322, 0.2068, 0.5505], ["C", "2i", 0.0678, 0.5123, 0.1797], ["C", "2i", 0.0749, 0.4892, 0.0408], ["C", "2i", 0.0995, 0.3439, 0.3103], ["C", "2i", 0.1685, 0.7638, 0.092], ["C", "2i", 0.169, 0.0446, 0.5622], ["C", "2i", 0.1996, 0.5958, 0.1947], ["C", "2i", 0.2324, 0.1788, 0.3236], ["C", "2i", 0.2677, 0.0289, 0.4492], ["C", "2i", 0.2849, 0.8454, 0.1006], ["C", "2i", 0.3512, 0.5102, 0.3068], ["C", "2i", 0.4351, 0.7566, 0.2139], ["C", "2i", 0.4699, 0.5895, 0.3167], ["H", "2i", 0.0454, 0.7834, 0.3608], ["H", "2i", 0.0541, 0.8307, 0.0017], ["H", "2i", 0.0788, 0.3929, 0.828], ["H", "2i", 0.1039, 0.5164, 0.5847], ["H", "2i", 0.2632, 0.974, 0.0192], ["H", "2i", 0.3127, 0.1654, 0.2369], ["H", "2i", 0.3728, 0.9013, 0.4593], ["H", "2i", 0.3793, 0.3791, 0.3869], ["H", "2i", 0.4099, 0.4797, 0.5976], ["Cl", "2i", 0.2209, 0.8587, 0.7219], ["Cl", "2i", 0.2991, 0.427, 0.9854], ["Cl", "2i", 0.4138, 0.146, 0.7745]], "relaxed_in": "r²SCAN+rVV10", "starting_structure": "a measured one from the Crystallography Open Database"}, "ground_state": {"method": "r²SCAN+rVV10", "program": "dft", "energy_above_hull_meV_per_atom": 193, "band_gap_eV": 3.74, "magnetic_order": "none"}, "notes_on_the_results": {"notes": ["Spin–orbit coupling doesn't change the gap in r²SCAN on this structure, and so is taken not to change HSE06's."]}, "run_times": {"this_property": ["HSE06 single point with band energies (52 atoms, 12 k-points, bands at 6 k-points): 29 s on 16 vCPUs (Intel Xeon).", "r²SCAN single point, 2 runs (52 atoms): 6 s (18 k-points) and 24 s (80 k-points) on 16 vCPUs (AMD EPYC).", "r²SCAN single point with band energies, 3 runs (52 atoms, 18 k-points): from 12 s (bands at 30 k-points) to 29 s (bands at 66 k-points) on 16 vCPUs, summing to 61 s.", "r²SCAN+SOC single point with band energies (52 atoms, 18 k-points, with a search for the band edges over many further k-points): 28 s on 16 vCPUs (AMD EPYC).", "Together these used 39 vCPU-minutes.", "Of these, the runs added for a study of the band edges with spin–orbit coupling (methods run: r²SCAN, r²SCAN+SOC) used 32 vCPU-minutes.", "A calculation may also rest on runs that weren't added for it."]}}